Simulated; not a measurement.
{"property": "capture of carriers at a defect's level", "host": "α-quartz SiO₂", "formula": "SiO2", "space_group": "P3_221", "defect": "Mg on a site of Si next to P on a site of Si", "symbol": "Mg_Si–P_Si", "level": "(-2/-3)", "series": ["Capture at the levels of Mg_Si–P_Si in α-quartz SiO₂", "Capture at the (-2/-3) level of Mg_Si in α-quartz SiO₂, alone and with a neighbouring defect", "Capture at the (-2/-3) level of P_Si in α-quartz SiO₂, alone and with a neighbouring defect"], "method": "Every value is calculated by DFT, and not measured, in our plane-wave PAW DFT code. Each is under its method's name: the screened hybrid HSE06; DD-r²SCAN, which is r²SCAN with a share of 1/ε∞ = 0.417 of unscreened exact exchange; the middle-range hybrid HISS; or plain r²SCAN, whose gap is too narrow. The cell has 144 sites, on r²SCAN's lattice, with one mean-value k-point and smooth cutoffs centred on 510 eV (HSE06 and HISS) and 540 eV (DD-r²SCAN and r²SCAN). Each charge's start came from a search of many sites, shapes and spins in r²SCAN and HSE06, on an earlier build. HSE06 relaxed those starts. To find two states that a downhill path joins, one charge's structure is then given the other charge and relaxed. Each method relaxed both states at those spins, and followed each along the line through the minima, with closed shells kept unpolarised. Lower electronic states were searched for at both minima's structures, and not at the other points. The points take a looser SCF tolerance than the default, which moved a test's energy by under 0.2 meV. Where the carrier leaves its orbital on the defect, the difference of the two curves is extended as a straight line. Levels have Kumagai and Oba's correction (Phys. Rev. B 89, 195205), and count from that method's own band edges. The ions beyond the cell are added, as a second vibration that a point charge displaces, to the relaxation energies, Huang–Rhys factors, light, barriers and cross-sections. Cross-sections follow Alkauskas, Yan and Van de Walle (Phys. Rev. B 90, 075202), on each method's anharmonic curves. All take HSE06's electron–phonon coupling with the bands within 26 meV of the edge, uncorrected for the cell's charge, and a point charge's Sommerfeld factor at HSE06's harmonic mean mass. That analysis is by our own code. There is no spin–orbit coupling, dispersion term, vibrational entropy or narrowing of the gap by vibrations.", "lab_check": {"result": "This kind missed most of the marks that were set before it was compared with measurements. Only its levels passed. The figures are HSE06's, mostly for Si, Ge and GaN, and no gate oxide or silicon nitride was checked.", "levels": "Passed in HSE06 and DD-r²SCAN, and missed in the other two. 55 of 57 were found, and missed by 0.13 eV on average (10% of the gap), and by up to 0.67. DD-r²SCAN's missed by 0.13, HISS's by 0.18 and r²SCAN's by 0.28. Differences within a host missed by 0.14 eV, which is 90% of their mean size, though those over 0.2 eV had the right sign in 93% of pairs. The only three in oxides (Ga₂O₃ and ZnO) were all about 0.4 eV too shallow (34 to 71% of their depth). HSE06's gaps of GaN and AlN are 8% too narrow, and the other hybrids' 5 to 16% too wide. Oxides' gaps may be further off.", "relaxation_energies": "Missed. 20 were too large by 0.17 eV on average (53% of the measured mean), as an offset and not a factor, and the other hybrids' were larger still. In GaN about 0.07 eV of that comes from how the measured ones are defined. Changes within a host were good to 28%, and those over 0.1 eV had the right sign in 96% of pairs. Ten phonon energies were 37% too low, largely as they leave out the ions beyond the cell.", "light": "Missed. All 16 energies were too low, by 0.45 eV on average (17%; DD-r²SCAN's missed by 12% and HISS's by 11%) and by up to 1.3 in ZnO, though changes over 0.2 eV within a host all had the right sign. Ten widths in GaN were within 11% on average, but their order was unreliable.", "cross_sections": "Missed badly. 30 of 44 got a value. The 16 that release under three times their relaxation energy were off by a median factor of 10, and by up to 10⁵. The other 14 were off by a median factor of about 6,000, and by up to 10¹⁰ or more, nearly all too low, as were all 7 at attractive centres.", "barriers": "Missed. The cross-sections' own had a value for only 11, which missed by 0.02 eV on average, or as much as their size. Of the 16 classical barriers on the curves, 8 were under 0.1 eV, and the rest were 0.12 to 2.3 eV. So a high barrier or a small cross-section here doesn't show that the real capture is slow."}, "known_error": "A random sample, of 69 levels of 25 defects, was repeated in HSE06 in a cell about twice as large, at one k-point. In gaps over 2 eV the levels moved by 0.3% of the gap on average, the relaxation energies by 1.5% of their mean and the barriers by 5% of theirs. In narrower gaps those were 1.3%, 7% and 27%, the last mostly in a few cases. Cross-sections typically moved under twofold, but at worst by over 10⁵ (in Ge). By the later, fuller set of those repeats, about one in nine distances between the minima, and one in seven Huang–Rhys factors, moved by 10% or more. Searching 26 crossings in all coordinates changed their barriers by about 20% of their mean, and lowered 5 by over 0.1 eV. In a small cell, VASP's HSE06 repeated 172 sums of the two relaxation energies to 0.3% of their mean in the wider gaps, and to 0.5% in the narrower. In one more it ended in another electronic state, and was 55% higher. A barrier that rests on an extended curve is rough. Searching 61 defects again, with three times the random moves, found a lower state at 7 of their 183 stable charges (4%).", "definitions": "Q is the mass-weighted distance along the straight line from the higher charge's minimum (x = 0) to the lower's (x = 1). A charge's relaxation energy is its energy at the other's structure above its own minimum. Its phonon energy is from the cell's curvature along Q about that minimum, and its Huang–Rhys factor counts the phonons in its relaxation. A barrier on the curves is the least classical energy at which the two states meet, with the carrier at its band's edge. Tunnelling or a crossing off the line can make a real activation energy far lower, and a repulsive centre's field adds to it. Marcus's is (released − λ)²/4λ, for the mean relaxation energy λ, where the two are within twofold. A capture is inverted if it releases more than the final charge's relaxation energy. Light's energies are vertical ones, between the level and that band's edge. They're given where they lie in the gap and both charges keep the carrier on the defect, and don't show that it glows. A width is at half height, for a Gaussian. It takes one vibration along the line for all those in the cell, and so is narrower than they would give wherever soft and stiff ones both take part. A cross-section is for direct capture by many phonons alone, into one final structure, and is the coefficient over √(3kT/m), with the density-of-states mass. It leaves out capture through excited or hydrogen-like states, other vibrations, Auger capture and light, so a real one can be far larger. The carrier is taken to be in its band, though many oxides trap holes by themselves. A host's atom between the sites, with an empty site beside it, has sometimes just swung aside by about 1 Å, with its bonds whole. A small v is a vacancy.", "notes_with_values_in_HSE06_unless_they_name_another_method": ["Some of these results are doubtful; see the notes after them."], "band_gap_eV": {"HSE06": 7.82, "DD-r²SCAN": 10.58, "HISS": 8.97, "r²SCAN": 6.61}, "level_above_valence_band_eV": {"HSE06": 6.6, "DD-r²SCAN": 8.62, "HISS": 7.48, "r²SCAN": 5.8}, "distance_between_the_minima_u½Å": {"HSE06": 6.36, "DD-r²SCAN": 6.71, "HISS": 6.56, "r²SCAN": 6.24}, "longest_move_of_an_atom_Å": {"HSE06": 1.12, "DD-r²SCAN": 1.18, "HISS": 1.16, "r²SCAN": 1.1}, "part_of_each_relaxation_energy_from_ions_beyond_the_cell_eV": 0.33, "states": [{"charge": -2, "net_spin_μB": 1, "structure_in_HSE06": "One P lies 0.32 Å from a 4-fold site of Si, with 4 O at 1.50 to 1.75 Å. One Mg lies on a 4-fold site of Si, with 4 O at 1.88 to 1.96 Å. Those two atoms are 3.22 Å apart.", "relaxation_energy_eV": {"HSE06": 2.91, "DD-r²SCAN": 3.13, "HISS": 3.12, "r²SCAN": 2.69}, "phonon_energy_meV": {"HSE06": 46, "DD-r²SCAN": 50, "HISS": 49, "r²SCAN": 45}, "Huang_Rhys_factor": {"HSE06": 59.0, "DD-r²SCAN": 58.0, "HISS": 60.0, "r²SCAN": 56.0}}, {"charge": -3, "net_spin_μB": 0, "structure_in_HSE06": "One O lies between the sites, with 2 Si at 1.61 to 1.80 Å. One P lies 0.42 Å from a 4-fold site of Si, with 3 O at 1.52 to 1.67 Å. One Mg lies on a 4-fold site of Si, with 4 O at 1.89 to 1.95 Å. A 2-fold site of O is empty, 1.62 Å from the O, 1.35 Å from the P and 4.08 Å from the Mg. Of the host's other atoms, these have drawn together: Si–Si from 3.06 to 2.52 Å.", "relaxation_energy_eV": {"HSE06": 2.82, "DD-r²SCAN": 3.03, "HISS": 3.04, "r²SCAN": 2.57}, "phonon_energy_meV": {"HSE06": 59, "DD-r²SCAN": 61, "HISS": 60, "r²SCAN": 58}, "Huang_Rhys_factor": {"HSE06": 45.0, "DD-r²SCAN": 47.0, "HISS": 48.0, "r²SCAN": 42.0}}], "electron_capture": {"reaction": "Mg_Si–P_Si(-2) + e⁻ → Mg_Si–P_Si(-3)", "centre": "repulsive", "energy_released_eV": {"HSE06": 1.22, "DD-r²SCAN": 1.96, "HISS": 1.5, "r²SCAN": 0.81}, "Marcus's_barrier_eV": {"HSE06": 0.24, "DD-r²SCAN": 0.1, "HISS": 0.2, "r²SCAN": 0.32}, "absorbed_light_that_frees_the_carrier_eV": {"HSE06": 4.13, "DD-r²SCAN": 5.09, "HISS": 4.62, "r²SCAN": 3.5}, "doubts_on_the_cross_section": "A point charge overstates the repulsion of so heavy or weakly screened a carrier.", "direct_multiphonon_cross_section_at_300_K_cm²": {"HSE06": "under 1e-24", "DD-r²SCAN": "under 1e-24", "HISS": "under 1e-24", "r²SCAN": "under 1e-24"}, "in_HSE06": {"coupling_eV_per_u½Å": 0.034, "coupling_taken_at": "Mg_Si–P_Si(-3)", "Sommerfeld_factor_at_300_K": 1.3e-08}}, "hole_capture": {"reaction": "Mg_Si–P_Si(-3) + h⁺ → Mg_Si–P_Si(-2)", "centre": "attractive", "energy_released_eV": {"HSE06": 6.6, "DD-r²SCAN": 8.62, "HISS": 7.48, "r²SCAN": 5.8}, "barrier_on_the_curves_eV": {"HSE06": "not found, as too few points count", "DD-r²SCAN": "over 2.5", "HISS": "over 2.5", "r²SCAN": "over 2.5"}, "Marcus's_barrier_eV": {"HSE06": 1.22, "DD-r²SCAN": 2.49, "HISS": 1.57, "r²SCAN": 0.96}, "emitted_light_eV": {"HSE06": 3.7, "DD-r²SCAN": 5.49, "HISS": 4.36, "r²SCAN": 3.11}, "its_width_at_0_K_eV": {"HSE06": 0.55, "DD-r²SCAN": 0.53, "HISS": 0.54, "r²SCAN": 0.53}, "doubts_on_the_cross_section": "An attractive centre often captures much faster through its hydrogen-like states.", "direct_multiphonon_cross_section_at_300_K_cm²": {"DD-r²SCAN": "under 1e-24", "HISS": "under 1e-24", "r²SCAN": "under 1e-24"}, "in_HSE06": {"coupling_eV_per_u½Å": 0.058, "coupling_taken_at": "Mg_Si–P_Si(-2)", "Sommerfeld_factor_at_300_K": 190.0}}, "agreement_between_methods": {"the_level_lies": {"in the gap's upper half": "HSE06, DD-r²SCAN, HISS and r²SCAN"}, "the_lower_barrier_on_the_curves_is": {"the electron's": "DD-r²SCAN, HISS and r²SCAN"}, "the_electron's_capture_is": {"not inverted": "HSE06, DD-r²SCAN, HISS and r²SCAN"}, "the_hole's_capture_is": {"inverted": "HSE06, DD-r²SCAN, HISS and r²SCAN"}, "range_of_λ_among_the_hybrids_as_percent_of_its_mean": 7}, "atoms_in_HSE06": {"orbital_that_takes_the_carrier": "By Löwdin's projections at x = 0.5 and one k-point, which can make like atoms differ, it has 45% on P1 (mostly p), 24% on O4 (mostly p), 8% on O3 (mostly p) and 6% on O1 (mostly p), and 1% on the half of the atoms that is furthest from the defect.", "bonds_and_near_distances_that_change_most_Å_from_-2_to_-3": ["Si2–O4 3.197 → 1.805", "O4–P1 1.750 → 2.776", "O3–O4 3.30 → 4.20", "Si1–Si2 2.975 → 2.517", "O10–Si2 1.610 → 1.723", "Si2–O8 1.617 → 1.712", "O9–Si2 1.611 → 1.682"], "columns": "atom | place at x = 0, in Å from the defect's middle | move to x = 1, in Å | moments at x = 0 and 1, in μB | Bader charges likewise", "nearest_atoms": ["P1 | 0.80 -1.00 0.98 | 0.05 0.04 0.10 | 0.46 0.00 | 3.06 2.40", "Mg1 | -0.80 1.00 -0.98 | -0.01 -0.01 0.02 | 0.01 0.00 | 1.76 1.76", "O1 | 0.31 0.33 0.49 | -0.05 0.00 0.05 | 0.04 0.00 | -1.59 -1.60", "O2 | 0.80 -2.00 -0.30 | -0.01 0.03 0.06 | 0.02 0.00 | -1.63 -1.63", "O3 | -0.56 -1.75 1.65 | 0.17 0.06 0.25 | 0.15 0.00 | -1.60 -1.64", "O4 | 2.53 -0.80 1.00 | 1.07 -0.23 -0.24 | 0.19 0.00 | -1.57 -1.66", "O5 | -1.95 -0.33 -1.65 | -0.01 0.02 -0.04 | 0.00 0.00 | -1.66 -1.66", "O6 | -1.90 2.42 -0.40 | -0.02 0.01 -0.02 | 0.00 0.00 | -1.66 -1.66", "O7 | 0.31 1.65 -2.38 | 0.02 0.00 0.05 | 0.00 0.00 | -1.66 -1.66", "Si1 | 3.29 -1.18 2.38 | 0.15 -0.05 -0.02 | 0.04 0.00 | 3.33 3.28", "O8 | 4.84 -1.39 1.94 | 0.26 0.04 0.51 | 0.00 0.00 | -1.68 -1.67", "O9 | 5.15 0.50 0.06 | 0.17 0.04 -0.05 | 0.00 0.00 | -1.68 -1.67", "Si2 | 5.71 -0.88 0.68 | -0.31 -0.06 0.13 | 0.00 0.00 | 3.34 3.33", "O10 | 7.20 -0.62 1.24 | -0.13 -0.09 -0.06 | 0.00 0.00 | -1.68 -1.66"]}, "curves_in_HSE06": {"columns": "x | Q in u½Å | the cell's energy in eV above its own minimum, of Mg_Si–P_Si(-2) | of Mg_Si–P_Si(-3). Brackets mark a point that the curve leaves out, as one charge's electrons are changing their state there or before it, and a dash one that wasn't obtained.", "points": ["-0.39 | -2.49 | 2.656 | (5.788)", "-0.31 | -1.97 | 1.450 | (4.559)", "-0.22 | -1.41 | 0.644 | (3.666)", "-0.14 | -0.87 | 0.216 | 3.089", "0.00 | 0.00 | 0.000 | 2.485", "0.10 | 0.64 | 0.080 | 2.170", "0.20 | 1.27 | 0.278 | 1.897", "0.30 | 1.91 | 0.547 | 1.644", "0.40 | 2.54 | 0.852 | 1.399", "0.50 | 3.18 | 1.168 | 1.150", "0.60 | 3.81 | 1.475 | 0.889", "0.70 | 4.45 | 1.757 | 0.614", "0.80 | 5.08 | 2.013 | 0.339", "0.90 | 5.72 | 2.264 | 0.107", "1.00 | 6.36 | 2.573 | 0.000", "1.12 | 7.13 | 3.245 | 0.274", "1.17 | 7.46 | 3.735 | 0.637", "1.24 | 7.88 | 4.687 | 1.458", "1.30 | 8.26 | (5.991) | 2.671"]}, "host_crystal": {"primitive_cell_Å": ["4.9192 0.0000 0.0000", "-2.4596 4.2602 0.0000", "0.0000 0.0000 5.4160"], "supercell_matrix": [[-2, 1, 0], [-2, -3, 0], [2, 1, 2]], "nearest_image_Å": 13, "means_over_directions_in_r²SCAN": {"optical_permittivity": 2.4, "static_permittivity": 4.5, "mean_longitudinal_optical_phonon_meV": 124}, "masses_of_one_band_and_valley_in_HSE06": {"electron": {"density_of_states": 0.49, "harmonic_mean": 0.49}, "hole": {"density_of_states": 4.2, "harmonic_mean": 3.0}}}, "notes_on_the_results": {"notes_with_values_in_HSE06_unless_they_name_another_method": ["Mg_Si–P_Si(-2) is never the lowest charge (a negative U), by at least 0.95 eV: -1 and -3 are equal at 7.55 eV from the valence band's edge.", "In the search for starts this pair at -3 lay above its separated parts at every Fermi level, so there it isn't bound, and would last only while they can't move.", "In HSE06, DD-r²SCAN, HISS and r²SCAN the charge correction of Mg_Si–P_Si(-3) is large or fits poorly, so the level is less sure.", "In HSE06, DD-r²SCAN, HISS and r²SCAN an atom moves by over 0.6 Å, so one straight vibration describes the change only roughly.", "In r²SCAN the bound on the hole's barrier holds only on this straight line. Two parabolas with the mean relaxation energy would cross at under half that height, so a bent path may be far lower.", "A level that involves a strongly relaxed state can depend on the cell. "]}, "run_times": ["HSE06 relaxation and search for lower electronic states in our DFT code, 3 runs (144 atoms): 22 to 28 s each on one H100.", "HSE06 in our DFT code: both charges' relaxations, the points of both curves, and the searches for lower electronic states (144 atoms): 180 s on one H100.", "HSE06 relaxation of the perfect supercell, and band edges in the primitive cell, in our DFT code (144 atoms): 15 s on one H200.", "HSE06 electron–phonon couplings with the band edges in our DFT code (144 atoms): 113 s on one H100.", "DD-r²SCAN in our DFT code: both charges' relaxations, the points of both curves, and the searches for lower electronic states (144 atoms): 255 s on one H100.", "DD-r²SCAN relaxation of the perfect supercell, and band edges in the primitive cell, in our DFT code (144 atoms): 14 s on one H200.", "HISS in our DFT code: both charges' relaxations, the points of both curves, and the searches for lower electronic states (144 atoms): 260 s on one H100.", "HISS relaxation of the perfect supercell, and band edges in the primitive cell, in our DFT code (144 atoms): 24 s on one H200.", "r²SCAN in our DFT code: both charges' relaxations, the points of both curves, and the searches for lower electronic states (144 atoms): 836 s on 32 vCPUs (Intel Xeon 6975P-C).", "r²SCAN relaxation of the perfect supercell, and band edges in the primitive cell, in our DFT code (144 atoms): 10 s on 32 vCPUs (AMD EPYC)."]}